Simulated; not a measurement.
{"formula": "Ni3Pd5", "space_group": "Cmmm", "property": "Bader charges", "method": {"name": "r²SCAN, with Bader's analysis of the density", "program": "our DFT code", "known_error": "In our tests on over 100 crystals, our DFT code's and VASP's mean charges of an element differed by 0.01 e in the median, and by about 0.3 e at most, in perchlorates, where our DFT code's match a calculation with all the electrons."}, "notes": ["Sites are numbered by element in the order of the structure's list, and are given only where an element's atoms differ by 0.05 e or more.", "A Bader charge is not an oxidation state: in a salt it's usually smaller, and in an alloy it also counts how the atoms share the space.", "Our own script averages the atoms' charges, and gives any maximum of the density on a bond between two like atoms of a non-metal or metalloid to those atoms.", "Electrons between the atoms, as in an electride, count as an atom's unless the density has a maximum there.", "The remaining notes are on the crystal's structure and ground state.", "r²SCAN can give a metal moments that are too large, or that the real one lacks, and can choose the wrong order."], "caution": "The crystal's structure or ground state is in some doubt; see the notes after the results.", "values": {"mean_charges_e": {"Ni": 0.31, "Pd": -0.19}, "charges_of_unlike_sites_e": {"Pd1": -0.14, "Pd2": -0.19, "Pd3": -0.21}, "mean_basin_volumes_Å3": {"Ni": 11.0, "Pd": 15.0}}, "structure": {"cell": {"a": 7.39, "b": 7.686, "c": 3.797}, "sites": [["Ni", "2a", 0, 0, 0], ["Ni", "4j", 0, 0.2533, 0.5], ["Pd", "2b", 0.5, 0, 0], ["Pd", "4e", 0.25, 0.25, 0], ["Pd", "4h", 0.234, 0, 0.5]], "relaxed_in": "r²SCAN", "starting_structure": "a guess, made by putting other elements into another crystal's structure, and relaxing or resizing it with learned potentials"}, "ground_state": {"method": "r²SCAN", "program": "our DFT code", "energy_above_hull_meV_per_atom": 50, "magnetic_order": "ferromagnetic"}, "notes_on_the_results": {"notes": ["The remaining notes are on the crystal's structure and ground state.", "Another structure of this formula, one from Alexandria in space group P4/mmm, lies 32 meV per atom below the crystal."]}, "run_times": {"this_property": ["Our DFT code, r²SCAN single point with Bader charges (8 atoms, 784 k-points, spin-polarised): 40 s on 16 vCPUs (AMD EPYC)."]}}